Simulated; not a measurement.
{"formula": "CeAm3O8", "space_group": "R-3m", "property": "magnetic ordering temperature, exchange couplings and magnons", "method": {"name": "r²SCAN linear response, with a classical Monte Carlo", "program": "The DFT code and UppASD 6.0.2", "known_error": "Our tests had too few crystals with such spins to give its error, but a weak ferromagnet's temperature can be over ten times too high."}, "notes": ["These values belong to the calculated collinear order, which may well not be the real one, and another order would have others.", "The spins are turned slightly, with all the electrons free to relax, and the energy is mapped on E = −Σ J e·e over pairs of unit vectors, so a positive J favours parallel spins.", "The response is on a k-mesh of 675 points, with 132 empty bands and a smearing of 0.1 eV.", "The Curie–Weiss temperature is much rougher than an ordering temperature, and can have the wrong sign where couplings compete.", "An element's sites are numbered as they come in the structure.", "The remaining notes are on the crystal's structure and ground state.", "Nearly all the compounds of Am from which the hull is built are copies of like elements' compounds, so a missing competing phase is likelier than usual.", "r²SCAN leaves the 4f electron of trivalent Ce at the Fermi level, which can make an insulator a metal. A partly filled 4f shell has several states in r²SCAN, and a calculation can end in one that is up to 0.1 eV per atom above the lowest.", "A partly filled 5f shell has several states in r²SCAN, and a calculation can end in one that is up to 0.1 eV per atom above the lowest, with another gap and another ranking of the magnetic orders. In our tests against measurement, r²SCAN bound trivalent americium too weakly, by about 0.8 eV for each Am atom, and tetravalent by 0.4. So it can make americium divalent where it really isn't.", "r²SCAN can give a metal moments that are too large, or that the real one lacks, and can choose the wrong order."], "caution": "Some of these results are doubtful; see the notes after them.", "values": {"curie_temperature_K": null}, "structure": {"cell": {"a": 3.804, "c": 37.617}, "sites": [["Ce", "3a", 0, 0, 0], ["Am", "3b", 0, 0, 0.5], ["Am", "6c", 0, 0, 0.2493], ["O", "6c", 0, 0, 0.0638], ["O", "6c", 0, 0, 0.1869], ["O", "6c", 0, 0, 0.312], ["O", "6c", 0, 0, 0.4387]], "relaxed_in": "r²SCAN", "starting_structure": "a guess, made by putting other elements into another crystal's structure, with its cell estimated from like compounds, by learned potentials and a fit to DFT's volumes"}, "ground_state": {"method": "r²SCAN", "program": "dft", "energy_above_hull_meV_per_atom": 7, "magnetic_order": "ferromagnetic", "kind_of_order_is_decided_in_this_method": false}, "notes_on_the_results": {"notes": ["Because of the f moments of Am, none of the figures below is given as a value.", "An oxide or a halide without a gap is often a false metal, whose couplings can be far from the real crystal's.", "In this calculation it is a metal. Its spins are Am1 4.90 and Am2 5.05 μB, with what they induce around them. The moments on O1 (0.14 μB), O2 (0.18 μB) and O4 (0.20 μB) count as induced, and not as spins. Spin–orbit coupling is left out, and the functional describes the f moments of Am badly, so what follows may be far from the truth.", "The chief couplings in meV, each with the first atom's number of such neighbours: Am1–Am1 +14.1 (6 at 3.80 Å); Am2–Am2 +18.5 (6 at 3.80 Å), +0.38 (9 at 6.59 Å), +0.27 (3 at 6.69 Å); Am1–Am2 +16.9 (6 at 3.81 Å), +2.1 (6 at 5.38 Å), +0.46 (12 at 6.59 Å).", "All of one atom's couplings add up to: Am1 +209, Am2 +179 meV. The model fades them out between 7 and 14 Å, and each sum is of the faded ones, though the chief couplings are given whole.", "In the model this order is stable against every small turn, so no spiral, canting or other order lies lower.", "In a classical Monte Carlo (UppASD) it orders at 525 K, against 735 K in mean field. In one direction its order has next to no stiffness, since its layers or chains are hardly coupled or since couplings cancel, and a lone layer or chain of such spins never quite orders. So the Monte Carlo's figure is only an estimate: the temperature at which the order spreads across the finite sample that was simulated, or across one of its layers. Whether and where the real crystal orders would depend on its anisotropy and on quantum fluctuations, which are left out. The Curie–Weiss temperature is +728 K.", "Magnons, by UppASD's linear spin-wave theory without anisotropy: their band is 101 meV wide, and the stiffness D of ħω = Dq² is 117 meV Å², the geometric mean of three principal values that run from 30 to 230. That is an exchange stiffness A of 4.5 pJ/m. The higher magnons would be broadened by the electrons' spin flips.", "The remaining notes are on the crystal's structure and ground state.", "The ground state's moments on americium are the spins alone, without the orbital moments that spin–orbit coupling brings. The real moments on americium, and their order, may be quite different, or they may vanish.", "The magnetic order is undecided, since the lowest states are too close to rank with confidence.", "r²SCAN puts the filled 5f levels of americium too high and the empty ones too low, which can close a gap, and then makes its magnetic order unreliable. Such salts are usually insulators, so the real crystal may well have a gap."]}, "run_times": {"this_property": ["r²SCAN single point (12 atoms, 98 k-points, spin-polarised, light settings): 13 s on 4 vCPUs (AMD EPYC).", "r²SCAN single point with exchange couplings (12 atoms, 675 k-points, spin-polarised): 32 min on 16 vCPUs (Intel Xeon).", "UppASD, classical Heisenberg Monte Carlo temperature scan with the model's ground state and spin waves (3 spins and 359 couplings per cell, supercells of some thousands of spins): 51 s on 16 vCPUs (AMD EPYC).", "Together these used 8.7 vCPU-hours."]}}